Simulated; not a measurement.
{"series": "Ions by the loss of CO from Ru(CO)4X2, in the gas", "what_changes": "the ligand X", "about": "These values are gathered from the members' own records, and the series may have further members that aren't given here. A pair of members is compared in the methods that have both. The methods disagree on it if two put it in opposite orders, each by more than any stated margin, and it's otherwise too close to tell if one is within that margin. Signs are counted likewise. A percentage is null where the mean size is within the margin. Agreement between methods doesn't show that they're right.", "quantities": [{"quantity": "the threshold at 0 K of dissociative ionisation, in eV", "methods_and_checks": ["A threshold is the least energy that an electron has to bring for the parts at rest, with no barrier or resonance calculated, and a negative one means that the step gives out energy. Single points in PySCF, in a triple-zeta basis with diffuse functions (quadruple zeta for CCSD(T)), on ωB97X-D3(BJ) structures, with a shared spin–orbit shift and, unless the value is vertical, zero-point energy. A member may never have been made. Each ion has the lowest form that any start reached. Other isomers weren't searched for, and may lie lower. The check that follows covers only the members that are marked as within it. On 16 measured thresholds of dissociative ionisation (of halomethanes, three hydrides and three carbonyls), ωB97M-V is off by a mean of 0.25 eV (2.1%), which passes the limit of 3% that was set beforehand, as do its trends."], "members": [{"member": "e⁻ + RuH2(CO)4 → RuH2(CO)3⁺ (rearranged) + CO + 2 e⁻ (X = H)", "note": "RuH2(CO)3⁺ has 1 new H–H contact at a bonding distance (0.80 Å). So this value isn't comparable with an intact ion's. ωB97M-V lies 0.32 eV outside the other functionals' range for this value, so the main value is unsure. In smaller compounds of transition metals where it did so, CCSD(T) usually lay towards the others.", "ωB97M-V": 9.17, "PBE0-D3(BJ)": 9.49, "r²SCAN-D4": 9.78, "B2GP-PLYP-D3(BJ)": 9.65}, {"member": "e⁻ + RuCl2(CO)4 → RuCl2(CO)3⁺ + CO + 2 e⁻ (X = Cl)", "ωB97M-V": 10.48, "PBE0-D3(BJ)": 10.51, "r²SCAN-D4": 10.51, "B2GP-PLYP-D3(BJ)": 10.66}, {"member": "e⁻ + RuBr2(CO)4 → RuBr2(CO)3⁺ + CO + 2 e⁻ (X = Br)", "ωB97M-V": 10.09, "PBE0-D3(BJ)": 10.08, "r²SCAN-D4": 10.14, "B2GP-PLYP-D3(BJ)": 10.23}, {"member": "e⁻ + RuI2(CO)4 → RuI2(CO)3⁺ (rearranged) + CO + 2 e⁻ (X = I)", "note": "RuI2(CO)3⁺ has 1 new I–I contact at a bonding distance (3.06 Å). So this value isn't comparable with an intact ion's.", "ωB97M-V": 9.54, "PBE0-D3(BJ)": 9.53, "r²SCAN-D4": 9.56, "B2GP-PLYP-D3(BJ)": 9.6}], "agreement": {"margin": 0.05, "all methods": {"on_each_member's_sign": {"agree": 4, "disagree": 0}, "on_each_pair's_order": {"agree": 5, "disagree": 1}}, "PBE0-D3(BJ) against ωB97M-V": {"on_each_member's_sign": {"agree": 4, "disagree": 0}, "on_each_pair's_order": {"agree": 5, "disagree": 0, "too_close_to_tell": 1}, "mean_difference": 0.0825, "mean_absolute_difference_as_percent_of_the_mean_size": 0.9, "mean_absolute_difference_in_changes_between_members_as_percent_of_their_mean_size": 23.0}, "r²SCAN-D4 against ωB97M-V": {"on_each_member's_sign": {"agree": 4, "disagree": 0}, "on_each_pair's_order": {"agree": 5, "disagree": 1}, "mean_difference": 0.178, "mean_absolute_difference_as_percent_of_the_mean_size": 1.8, "mean_absolute_difference_in_changes_between_members_as_percent_of_their_mean_size": 40.0}, "B2GP-PLYP-D3(BJ) against ωB97M-V": {"on_each_member's_sign": {"agree": 4, "disagree": 0}, "on_each_pair's_order": {"agree": 5, "disagree": 0, "too_close_to_tell": 1}, "mean_difference": 0.215, "mean_absolute_difference_as_percent_of_the_mean_size": 2.2, "mean_absolute_difference_in_changes_between_members_as_percent_of_their_mean_size": 29.0}}}, {"quantity": "the threshold at 0 K of dissociative attachment, with the electron on what remains, in eV", "methods_and_checks": ["A threshold is the least energy that an electron has to bring for the parts at rest, with no barrier or resonance calculated, and a negative one means that the step gives out energy. Single points in PySCF, in a triple-zeta basis with diffuse functions (quadruple zeta for CCSD(T)), on ωB97X-D3(BJ) structures, with a shared spin–orbit shift and, unless the value is vertical, zero-point energy. A member may never have been made. Each ion has the lowest form that any start reached. Other isomers weren't searched for, and may lie lower. Thresholds of attachment aren't checked against measurements."], "members": [{"member": "e⁻ + RuH2(CO)4 → RuH2(CO)3⁻ + CO (X = H)", "ωB97M-V": -0.03, "PBE0-D3(BJ)": -0.08, "r²SCAN-D4": -0.17, "B2GP-PLYP-D3(BJ)": -0.09}, {"member": "e⁻ + RuCl2(CO)4 → RuCl2(CO)3⁻ + CO (X = Cl)", "ωB97M-V": -1.56, "PBE0-D3(BJ)": -1.61, "r²SCAN-D4": -1.71, "B2GP-PLYP-D3(BJ)": -1.69}, {"member": "e⁻ + RuBr2(CO)4 → RuBr2(CO)3⁻ + CO (X = Br)", "ωB97M-V": -1.58, "PBE0-D3(BJ)": -1.6, "r²SCAN-D4": -1.69, "B2GP-PLYP-D3(BJ)": -1.66}, {"member": "e⁻ + RuI2(CO)4 → RuI2(CO)3⁻ + CO (X = I)", "ωB97M-V": -1.6, "PBE0-D3(BJ)": -1.59, "r²SCAN-D4": -1.67, "B2GP-PLYP-D3(BJ)": -1.63}], "agreement": {"margin": 0.05, "all methods": {"on_each_member's_sign": {"agree": 3, "disagree": 0, "too_close_to_tell": 1}, "on_each_pair's_order": {"agree": 3, "disagree": 0, "too_close_to_tell": 3}}, "PBE0-D3(BJ) against ωB97M-V": {"on_each_member's_sign": {"agree": 3, "disagree": 0, "too_close_to_tell": 1}, "on_each_pair's_order": {"agree": 3, "disagree": 0, "too_close_to_tell": 3}, "mean_difference": -0.0275, "mean_absolute_difference_as_percent_of_the_mean_size": 2.7, "mean_absolute_difference_in_changes_between_members_as_percent_of_their_mean_size": 4.4}, "r²SCAN-D4 against ωB97M-V": {"on_each_member's_sign": {"agree": 3, "disagree": 0, "too_close_to_tell": 1}, "on_each_pair's_order": {"agree": 3, "disagree": 0, "too_close_to_tell": 3}, "mean_difference": -0.117, "mean_absolute_difference_as_percent_of_the_mean_size": 9.9, "mean_absolute_difference_in_changes_between_members_as_percent_of_their_mean_size": 5.7}, "B2GP-PLYP-D3(BJ) against ωB97M-V": {"on_each_member's_sign": {"agree": 3, "disagree": 0, "too_close_to_tell": 1}, "on_each_pair's_order": {"agree": 3, "disagree": 0, "too_close_to_tell": 3}, "mean_difference": -0.075, "mean_absolute_difference_as_percent_of_the_mean_size": 6.3, "mean_absolute_difference_in_changes_between_members_as_percent_of_their_mean_size": 6.8}}}]}